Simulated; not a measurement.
{"step": "W(OH)F4* → WF4* + OH*", "face": "tetragonal WSi₂(112)", "about": "Part of a network of reactions for the thermal atomic layer deposition of WSi2 on itself. The slab was cut from the crystal at rev-vdW-DF2's lattice (a = 3.226, c = 7.858 Å), and is 8.4 Å thick, with its lowest 57% of atoms held and Si outermost. In rev-vdW-DF2 it had the lowest surface energy of 19 endings of 9 low-index faces that aren't polar, each in its smallest cell, at chemical potentials midway between those of the film's equilibria with its two neighbouring solids. In rev-vdW-DF2's tests of this slab with Cl, CO and an adatom, a finer k-mesh than the energies' moved an energy of adsorption by up to 0.005 eV (0.3%), a wider cell (where the site was the same) by 0.04 eV (2.4%), and more held layers by 0.09 eV (5.5%), where the percentages are of those energies' mean size. Its outer atoms shift off their symmetric places, in patterns that lie within 0.02 eV a cell of one another. The film is taken to be this form of the crystal, though it may grow in another, or be amorphous.", "method": "Plane-wave PAW DFT in our DFT code. rev-vdW-DF2 made the structures and vibrations, from starts that learned potentials proposed, and r²SCAN+rVV10, optB88-vdW and RPBE are single points on those structures. optB88-vdW is close kin to rev-vdW-DF2, so their agreement shows little, and RPBE has no dispersion, so it binds large fragments too weakly. A star marks what is adsorbed. Each fragment is alone in its cell on a clean face, where a film that grows is crowded and rough. Energies are electronic, with no zero-point energy unless they say so. The slab is W24Si60, with its lowest 48 atoms held, in a cell of 1.24 nm² by 25 Å, with a dipole correction. Its k-mesh is 2×2 shifted for structures and 3×3 for energies, which are extrapolated from a Gaussian smearing of 0.2 eV. Each energy had a search for lower electronic states. rev-vdW-DF2's also tested for a magnet, and the other methods have spin only where it found one. Wavenumbers are with the slab held still, so by the reduced mass the stretch of a bond to one of its atoms is too low, by up to about half where that atom is much the lighter. Reactants and products are each at their lowest found, and apart, from runs that aren't among those timed here. Atoms count as bonded within 1.22 times the sum of their covalent radii plus 0.1 Å, and hollows of different stacking aren't told apart.", "search": "The learned potential PET-MAD began 18 scans and 40 guesses with the bonds half made, and refined the lowest, which it also tried at 24 other places. Another learned potential climbed from 32 copies of the lowest tops. DFT tried 2 of the lowest paths, and a lower one may exist. Moves between sites and conformers are taken to be faster than the step. One calculator jumped between all these structures, which is the likely cause of any warning on its trajectory's energy.", "known_errors": ["Against 15 barriers of small molecules on Ru, Rh, Ir and NiAl, derived from measurements (three are those of functionals that match molecular beams, one of them RPBE), the mean absolute error was 0.41 eV (46% of the mean size) in rev-vdW-DF2, 0.50 (55%) in r²SCAN+rVV10, 0.35 (39%) in optB88-vdW and 0.16 (18%) in RPBE. On average rev-vdW-DF2 put the 7 from the gas 0.56 eV (77%) too low, the 5 splittings on the surface 0.29 eV (31%) too low and the 3 recombinations 0.28 eV (22%) too high. In rev-vdW-DF2, 29 differences between them of over 0.2 eV (0.87 on average) were 58% off, and 86% had the right sign. So rev-vdW-DF2 missed our pass mark (0.2 eV and 25%, with differences under 50% off and 85% right in sign). RPBE met it. Trends between faces are barely tested. No measured case had a halogen, a precursor or a large ligand, or was on Mo or a silicide.", "In all 26 whole reactions that were checked against tabulated enthalpies (of metal halides, carbonyls and RuO₄), all four methods put the way from the gaseous precursor to the film too far uphill, by a mean 1.6 to 1.9 eV a molecule (47% to 57% of the mean size). Their spread doesn't show this error, and how it's shared among the steps is unknown.", "A random 162 steps were searched again on PET-MAD alone, about three times as hard and from another seed. In rev-vdW-DF2 its top was over 0.1 eV lower (about 14% of a typical barrier) in 24, and that much higher in 11. Only 10 of the lower ones were converged saddles that lead to the products, and those were at most 0.5 eV lower.", "As a test of the program alone, VASP made r²SCAN+rVV10 single points on the same structures for 1099 steps of smaller fragments without spin. Its barriers differed from our DFT code's by a mean 0.004 eV (0.6% of their mean size), and by at most 0.03."], "outcome": "The top is a saddle that was converged on DFT's forces, with a negative curvature along its mode. DFT relaxations from its two sides gave the structures before and after it. Those could stop at 0.05 eV/Å, so either may be a shelf and no true minimum.", "top_above_the_reactants_eV": {"rev-vdW-DF2": 0.23, "r²SCAN+rVV10": 0.29, "optB88-vdW": 0.23, "RPBE": 0.12, "range": "0.17 eV, 78% of their mean size (0.06 eV without RPBE)"}, "reaction_energy_eV": {"rev-vdW-DF2": -0.2, "r²SCAN+rVV10": -0.11, "optB88-vdW": -0.22, "RPBE": -0.52, "range": "0.41 eV, 156% of their mean size (0.11 eV without RPBE)", "signs": "agree"}, "rates": {"about": "By transition-state theory, at kT/h over the highest in free energy of the top and the two sides, with no tunnelling, diffusion or count of equivalent paths. Where two fragments meet, a constant is per site, and is to be multiplied by both coverages. The adsorbate's atoms vibrate harmonically on a rigid slab, with imaginary modes and those under 50 cm⁻¹ raised to that, which understates the entropy of what is loosely bound.", "°C": [200, 300, 400], "forward": {"rev-vdW-DF2_zero_point_change_to_the_top_eV": -0.03, "rev-vdW-DF2_prefactor_over_the_top_at_300_°C_per_s": "1.6e+13", "log10_rate_constant_per_s": {"rev-vdW-DF2": [11.1, 11.5, 11.8], "r²SCAN+rVV10": [10.4, 11.0, 11.3], "optB88-vdW": [11.1, 11.5, 11.8], "RPBE": [12.3, 12.5, 12.6], "range": [1.9, 1.5, 1.3], "range_without_RPBE": [0.7, 0.5, 0.5]}}, "backward": {"rev-vdW-DF2_zero_point_change_to_the_top_eV": 0.0, "rev-vdW-DF2_prefactor_over_the_top_at_300_°C_per_s": "1.5e+12", "log10_rate_constant_per_s": {"rev-vdW-DF2": [7.6, 8.4, 9.0], "r²SCAN+rVV10": [8.0, 8.7, 9.2], "optB88-vdW": [7.4, 8.2, 8.8], "RPBE": [5.4, 6.6, 7.4], "range": [2.6, 2.1, 1.8], "range_without_RPBE": [0.6, 0.5, 0.4]}}}, "in_rev-vdW-DF2": {"apart": {"W(OH)F4*": "W to 2 Si and 1 W; F to 1 Si; O to 1 Si", "WF4*": "W to 2 Si; F to 1 Si", "OH*": "O to 1 Si"}, "along_the_path": {"before": {"eV_against_the_top_on_the_structures_mesh": -0.18, "parting_W1–O6_Å": 2.27, "bonded": "W to 3 Si and 1 W; F to 1 Si; O to 1 Si"}, "top": {"eV_against_the_top_on_the_structures_mesh": 0.0, "parting_W1–O6_Å": 2.98, "bonded": "W to 2 Si and 1 W; F to 1 Si; O to 1 Si"}, "after": {"eV_against_the_top_on_the_structures_mesh": -0.18, "parting_W1–O6_Å": 3.6, "bonded": "W to 2 Si and 1 W; F to 1 Si; O to 1 Si"}}, "at_the_top": {"bonds_to_the_slab_Å": {"W1–Si(s)": [2.52, 2.87], "W1–W(s)": [2.75], "F5–Si(s)": [1.71], "O6–Si(s)": [1.66]}, "own_bonds_Å": {"W1–F2": 1.91, "W1–F3": 1.9, "W1–F4": 1.87, "W1–F5": 2.26, "O6–H7": 0.97}, "bader_charge_e": -1.51, "bader_charges_e": {"W1": 1.95, "F2": -0.6, "F3": -0.6, "F4": -0.62, "F5": -0.84, "O6": -1.38, "H7": 0.58}, "work_function_eV": {"clean": 4.63, "with_it": 5.26}, "d_band_centre_of_the_bonded_atoms_when_clean_eV": -0.31, "largest_move_of_a_slab_atom_Å": 0.68, "wavenumbers_cm-1": "53i 46 70 94 112 129 155 169 194 219 222 244 265 295 510 566 594 610 656 746 3684", "structure_Å": "W1 0.00 0.00 1.48; F2 1.69 0.36 2.28; F3 -0.80 0.32 3.17; F4 -0.19 -1.83 1.79; F5 0.20 2.24 1.70; O6 -2.82 -0.92 1.78; H7 -3.28 -1.62 2.26; W(s) -0.96 0.38 -1.07; Si(s) 1.52 -0.54 -0.45; Si(s) 0.41 2.44 0.02; Si(s) -2.77 -0.95 0.12"}}, "run_times": ["a search for a fragment's poses with the learned potential PET-MAD (91 atoms): 820 s on 16 vCPUs (AMD EPYC).", "a search for a step's saddles with the learned potential PET-MAD (91 atoms): 1,005 s on 16 vCPUs (AMD EPYC).", "rev-vdW-DF2 search for a saddle and its ends in our DFT code, with the learned potential PET-MAD choosing the steps, 2 runs (91 atoms): 761 to 1,217 s each on 16 vCPUs (AMD EPYC).", "rev-vdW-DF2 relaxation of a slab in our DFT code (84 atoms): 26 s on 16 vCPUs (AMD EPYC).", "rev-vdW-DF2 single point on a slab in our DFT code, with a search for lower electronic states, 3 runs (84 to 91 atoms): 16 to 383 s each on 16 vCPUs (AMD EPYC).", "r²SCAN+rVV10 single point on a slab in our DFT code, with a search for lower electronic states, 2 runs (84 to 91 atoms): 82 to 233 s each on 16 vCPUs (AMD EPYC).", "optB88-vdW single point on a slab in our DFT code, with a search for lower electronic states, 2 runs (84 to 91 atoms): 29 to 78 s each on 16 vCPUs (AMD EPYC).", "RPBE single point on a slab in our DFT code, with a search for lower electronic states, 2 runs (84 to 91 atoms): 19 to 52 s each on 16 vCPUs (AMD EPYC).", "searches for saddles and their ends with a learned potential, and not DFT (91 atoms): 22 s on one shared H100.", "rev-vdW-DF2 force constants of an adsorbate by finite differences in our DFT code, 2 runs (91 atoms): 529 to 706 s each on 16 vCPUs (AMD EPYC)."]}